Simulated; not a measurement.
{"series": "the reactions of one O vacancy (at O247, a vacancy of O) in a stack of amorphous ZrO₂ on amorphous Al₂O₃, by the reagent", "what_changes": "the reagent", "about": "These values are gathered from the members' own records, and the series may have further members that aren't given here. A pair of members is compared in the methods that have both. The methods disagree on it if two put it in opposite orders, each by more than any stated margin, and it's otherwise too close to tell if one is within that margin. Signs are counted likewise. A percentage is null where the mean size is within the margin. Agreement between methods doesn't show that they're right.", "quantities": [{"quantity": "the barrier from the start, in eV", "methods_and_checks": [{"for": ["H that leaves", "a proton that strips its H"], "about": "Plane-wave PAW DFT, with waves that fade out about a cutoff of 510 eV and end at 561, the one k-point (¼, ¼, ¼) and 0.01 eV of Gaussian smearing. A learned potential proposed each route, and r²SCAN and HSE06 each relaxed its ends and its elastic band, unless a member's note says otherwise. The other hybrids are single points on HSE06's path, and the other functionals on r²SCAN's. Each member has its own lowest route, so the partner atoms can differ, as well as what the series changes. A route has a start and an end. Each is this route's own local minimum, with the reactants or the products side by side, and their lowest form can lie well under it. Against 10 measured activation energies of H₂'s reaction with dangling bonds and of the H's loss, with zero-point terms, HSE06 was 0.35 eV off on average (16% of their size). That missed our marks, but beat predicting no change between like cases. The others' mean misses were: HISS 0.36 eV (17%), r²SCAN 0.39 eV (18%). At the Si and Ge of a channel, its barriers counted from H₂ in the gas were on average 0.33 eV too low (21%), and its energies to free an H atom 0.48 eV too high (18%). Some of the measured barriers count from H₂ dissolved in the oxide, which could move that first error by 0.1 eV (6%) either way. Those are all in Si, SiGe, SiC or SiO₂, and no other material's, passivant's or step's energy was checked."}, {"for": ["H₂"], "about": "Plane-wave PAW DFT, with waves that fade out about a cutoff of 510 eV and end at 561, the one k-point (¼, ¼, ¼) and 0.01 eV of Gaussian smearing. A learned potential proposed each route, and r²SCAN and HSE06 each relaxed its ends and its elastic band, unless a member's note says otherwise. The other hybrids are single points on HSE06's path, and the other functionals on r²SCAN's. Each member has its own lowest route, so the partner atoms can differ, as well as what the series changes. A route has a start and an end. Each is this route's own local minimum, with the reactants or the products side by side, and their lowest form can lie well under it. A site alone was relaxed once from the clean stack's structure, with no search for lower forms. Against 10 measured activation energies of H₂'s reaction with dangling bonds and of the H's loss, with zero-point terms, HSE06 was 0.35 eV off on average (16% of their size). That missed our marks, but beat predicting no change between like cases. The others' mean misses were: HISS 0.36 eV (17%), r²SCAN 0.39 eV (18%). At the Si and Ge of a channel, its barriers counted from H₂ in the gas were on average 0.33 eV too low (21%), and its energies to free an H atom 0.48 eV too high (18%). Some of the measured barriers count from H₂ dissolved in the oxide, which could move that first error by 0.1 eV (6%) either way. Those are all in Si, SiGe, SiC or SiO₂, and no other material's, passivant's or step's energy was checked."}], "members": [{"member": "H that leaves", "note": "The step is H in the O vacancy → the vacancy + H on a nearby anion, in a cell of charge +1. In HSE06 and r²SCAN the program warned that an end may lie above its minimum, which would make the barrier from it too low. In r²SCAN another route's start, with the reactants placed otherwise, lies 0.15 eV under this one's, so the barrier from there is that much higher.", "HSE06": 2.02, "HISS": 2.33, "r²SCAN": 2.06}, {"member": "H₂", "note": "The step is the O vacancy + H₂ → 2 H on its cations. In HSE06 and r²SCAN the start reacted as it relaxed, so it was relaxed again with Al131–H252, Al134–H251 and Zr2–H251 held apart, at about a learned potential's distance. It is no minimum, and energies that count from it depend on that distance. In HSE06 and r²SCAN the start's H₂ is stretched, so it is bound to the site and not free. In HSE06 and r²SCAN the program warned that the band's barrier is doubtful. In HSE06 and r²SCAN no point of the path is higher than its start, which stands for the top. The two paths differ in whether O96–Al146 and Zr22–O94 change, so some of the functionals' spread may come from that.", "HSE06": 0.0, "HISS": 0.0, "r²SCAN": 0.0, "r²SCAN+rVV10": 0.0, "RPBE": 0.0}, {"member": "a proton that strips its H", "note": "The step is H in the O vacancy + H on a nearby anion → the vacancy + H₂, in a cell of charge +2.", "HSE06": 1.24, "HISS": 1.35, "r²SCAN": 1.19}], "agreement": {"margin": 0.05, "all methods": {"on_each_member's_sign": {"agree": 2, "disagree": 0, "too_close_to_tell": 1}, "on_each_pair's_order": {"agree": 3, "disagree": 0}}, "HISS against HSE06": {"on_each_member's_sign": {"agree": 2, "disagree": 0, "too_close_to_tell": 1}, "on_each_pair's_order": {"agree": 3, "disagree": 0}, "mean_difference": 0.14, "mean_absolute_difference_as_percent_of_the_mean_size": 12.9, "mean_absolute_difference_in_changes_between_members_as_percent_of_their_mean_size": 15.3}, "r²SCAN against HSE06": {"on_each_member's_sign": {"agree": 2, "disagree": 0, "too_close_to_tell": 1}, "on_each_pair's_order": {"agree": 3, "disagree": 0}, "mean_difference": -0.00333, "mean_absolute_difference_as_percent_of_the_mean_size": 2.8, "mean_absolute_difference_in_changes_between_members_as_percent_of_their_mean_size": 4.5}}}, {"quantity": "the reverse barrier, in eV", "methods_and_checks": [{"for": ["H that leaves", "a proton that strips its H"], "about": "Plane-wave PAW DFT, with waves that fade out about a cutoff of 510 eV and end at 561, the one k-point (¼, ¼, ¼) and 0.01 eV of Gaussian smearing. A learned potential proposed each route, and r²SCAN and HSE06 each relaxed its ends and its elastic band, unless a member's note says otherwise. The other hybrids are single points on HSE06's path, and the other functionals on r²SCAN's. Each member has its own lowest route, so the partner atoms can differ, as well as what the series changes. A route has a start and an end. Each is this route's own local minimum, with the reactants or the products side by side, and their lowest form can lie well under it. Against 10 measured activation energies of H₂'s reaction with dangling bonds and of the H's loss, with zero-point terms, HSE06 was 0.35 eV off on average (16% of their size). That missed our marks, but beat predicting no change between like cases. The others' mean misses were: HISS 0.36 eV (17%), r²SCAN 0.39 eV (18%). At the Si and Ge of a channel, its barriers counted from H₂ in the gas were on average 0.33 eV too low (21%), and its energies to free an H atom 0.48 eV too high (18%). Some of the measured barriers count from H₂ dissolved in the oxide, which could move that first error by 0.1 eV (6%) either way. Those are all in Si, SiGe, SiC or SiO₂, and no other material's, passivant's or step's energy was checked."}, {"for": ["H₂"], "about": "Plane-wave PAW DFT, with waves that fade out about a cutoff of 510 eV and end at 561, the one k-point (¼, ¼, ¼) and 0.01 eV of Gaussian smearing. A learned potential proposed each route, and r²SCAN and HSE06 each relaxed its ends and its elastic band, unless a member's note says otherwise. The other hybrids are single points on HSE06's path, and the other functionals on r²SCAN's. Each member has its own lowest route, so the partner atoms can differ, as well as what the series changes. A route has a start and an end. Each is this route's own local minimum, with the reactants or the products side by side, and their lowest form can lie well under it. A site alone was relaxed once from the clean stack's structure, with no search for lower forms. Against 10 measured activation energies of H₂'s reaction with dangling bonds and of the H's loss, with zero-point terms, HSE06 was 0.35 eV off on average (16% of their size). That missed our marks, but beat predicting no change between like cases. The others' mean misses were: HISS 0.36 eV (17%), r²SCAN 0.39 eV (18%). At the Si and Ge of a channel, its barriers counted from H₂ in the gas were on average 0.33 eV too low (21%), and its energies to free an H atom 0.48 eV too high (18%). Some of the measured barriers count from H₂ dissolved in the oxide, which could move that first error by 0.1 eV (6%) either way. Those are all in Si, SiGe, SiC or SiO₂, and no other material's, passivant's or step's energy was checked."}], "members": [{"member": "H that leaves", "note": "The step is H in the O vacancy → the vacancy + H on a nearby anion, in a cell of charge +1. In HSE06 and r²SCAN the program warned that an end may lie above its minimum, which would make the barrier from it too low. In r²SCAN another route's start, with the reactants placed otherwise, lies 0.15 eV under this one's, so the barrier from there is that much higher.", "HSE06": 0.66, "HISS": 0.78, "r²SCAN": 0.6}, {"member": "H₂", "note": "The step is the O vacancy + H₂ → 2 H on its cations. In HSE06 and r²SCAN the start reacted as it relaxed, so it was relaxed again with Al131–H252, Al134–H251 and Zr2–H251 held apart, at about a learned potential's distance. It is no minimum, and energies that count from it depend on that distance. In HSE06 and r²SCAN the start's H₂ is stretched, so it is bound to the site and not free. In HSE06 and r²SCAN the program warned that the band's barrier is doubtful. In HSE06 and r²SCAN no point of the path is higher than its start, which stands for the top. The two paths differ in whether O96–Al146 and Zr22–O94 change, so some of the functionals' spread may come from that.", "HSE06": 1.33, "HISS": 1.57, "r²SCAN": 1.38, "r²SCAN+rVV10": 1.36, "RPBE": 1.09}, {"member": "a proton that strips its H", "note": "The step is H in the O vacancy + H on a nearby anion → the vacancy + H₂, in a cell of charge +2.", "HSE06": 0.34, "HISS": 0.44, "r²SCAN": 0.32}], "agreement": {"margin": 0.05, "all methods": {"on_each_member's_sign": {"agree": 3, "disagree": 0}, "on_each_pair's_order": {"agree": 3, "disagree": 0}}, "HISS against HSE06": {"on_each_member's_sign": {"agree": 3, "disagree": 0}, "on_each_pair's_order": {"agree": 3, "disagree": 0}, "mean_difference": 0.153, "mean_absolute_difference_as_percent_of_the_mean_size": 19.7, "mean_absolute_difference_in_changes_between_members_as_percent_of_their_mean_size": 14.1}, "r²SCAN against HSE06": {"on_each_member's_sign": {"agree": 3, "disagree": 0}, "on_each_pair's_order": {"agree": 3, "disagree": 0}, "mean_difference": -0.01, "mean_absolute_difference_as_percent_of_the_mean_size": 5.6, "mean_absolute_difference_in_changes_between_members_as_percent_of_their_mean_size": 11.1}}}, {"quantity": "the reaction energy, in eV", "methods_and_checks": [{"for": ["H that leaves", "a proton that strips its H"], "about": "Plane-wave PAW DFT, with waves that fade out about a cutoff of 510 eV and end at 561, the one k-point (¼, ¼, ¼) and 0.01 eV of Gaussian smearing. A learned potential proposed each route, and r²SCAN and HSE06 each relaxed its ends and its elastic band, unless a member's note says otherwise. The other hybrids are single points on HSE06's path, and the other functionals on r²SCAN's. Each member has its own lowest route, so the partner atoms can differ, as well as what the series changes. A route has a start and an end. Each is this route's own local minimum, with the reactants or the products side by side, and their lowest form can lie well under it. Against 10 measured activation energies of H₂'s reaction with dangling bonds and of the H's loss, with zero-point terms, HSE06 was 0.35 eV off on average (16% of their size). That missed our marks, but beat predicting no change between like cases. The others' mean misses were: HISS 0.36 eV (17%), r²SCAN 0.39 eV (18%). At the Si and Ge of a channel, its barriers counted from H₂ in the gas were on average 0.33 eV too low (21%), and its energies to free an H atom 0.48 eV too high (18%). Some of the measured barriers count from H₂ dissolved in the oxide, which could move that first error by 0.1 eV (6%) either way. Those are all in Si, SiGe, SiC or SiO₂, and no other material's, passivant's or step's energy was checked."}, {"for": ["H₂"], "about": "Plane-wave PAW DFT, with waves that fade out about a cutoff of 510 eV and end at 561, the one k-point (¼, ¼, ¼) and 0.01 eV of Gaussian smearing. A learned potential proposed each route, and r²SCAN and HSE06 each relaxed its ends and its elastic band, unless a member's note says otherwise. The other hybrids are single points on HSE06's path, and the other functionals on r²SCAN's. Each member has its own lowest route, so the partner atoms can differ, as well as what the series changes. A route has a start and an end. Each is this route's own local minimum, with the reactants or the products side by side, and their lowest form can lie well under it. A site alone was relaxed once from the clean stack's structure, with no search for lower forms. Against 10 measured activation energies of H₂'s reaction with dangling bonds and of the H's loss, with zero-point terms, HSE06 was 0.35 eV off on average (16% of their size). That missed our marks, but beat predicting no change between like cases. The others' mean misses were: HISS 0.36 eV (17%), r²SCAN 0.39 eV (18%). At the Si and Ge of a channel, its barriers counted from H₂ in the gas were on average 0.33 eV too low (21%), and its energies to free an H atom 0.48 eV too high (18%). Some of the measured barriers count from H₂ dissolved in the oxide, which could move that first error by 0.1 eV (6%) either way. Those are all in Si, SiGe, SiC or SiO₂, and no other material's, passivant's or step's energy was checked."}], "members": [{"member": "H that leaves", "note": "The step is H in the O vacancy → the vacancy + H on a nearby anion, in a cell of charge +1. In HSE06 and r²SCAN the program warned that an end may lie above its minimum, which would make the barrier from it too low. In r²SCAN another route's start, with the reactants placed otherwise, lies 0.15 eV under this one's, so the barrier from there is that much higher.", "HSE06": 1.36, "HISS": 1.55, "r²SCAN": 1.46}, {"member": "H₂", "note": "The step is the O vacancy + H₂ → 2 H on its cations. In HSE06 and r²SCAN the start reacted as it relaxed, so it was relaxed again with Al131–H252, Al134–H251 and Zr2–H251 held apart, at about a learned potential's distance. It is no minimum, and energies that count from it depend on that distance. In HSE06 and r²SCAN the start's H₂ is stretched, so it is bound to the site and not free. In HSE06 and r²SCAN the program warned that the band's barrier is doubtful. In HSE06 and r²SCAN no point of the path is higher than its start, which stands for the top. The two paths differ in whether O96–Al146 and Zr22–O94 change, so some of the functionals' spread may come from that.", "HSE06": -1.33, "HISS": -1.57, "r²SCAN": -1.38, "r²SCAN+rVV10": -1.36, "RPBE": -1.09}, {"member": "a proton that strips its H", "note": "The step is H in the O vacancy + H on a nearby anion → the vacancy + H₂, in a cell of charge +2.", "HSE06": 0.9, "HISS": 0.9, "r²SCAN": 0.87}], "agreement": {"margin": 0.05, "all methods": {"on_each_member's_sign": {"agree": 3, "disagree": 0}, "on_each_pair's_order": {"agree": 3, "disagree": 0}}, "HISS against HSE06": {"on_each_member's_sign": {"agree": 3, "disagree": 0}, "on_each_pair's_order": {"agree": 3, "disagree": 0}, "mean_difference": -0.0167, "mean_absolute_difference_as_percent_of_the_mean_size": 12.0, "mean_absolute_difference_in_changes_between_members_as_percent_of_their_mean_size": 16.0}, "r²SCAN against HSE06": {"on_each_member's_sign": {"agree": 3, "disagree": 0}, "on_each_pair's_order": {"agree": 3, "disagree": 0}, "mean_difference": 0.00667, "mean_absolute_difference_as_percent_of_the_mean_size": 5.0, "mean_absolute_difference_in_changes_between_members_as_percent_of_their_mean_size": 5.6}}}]}